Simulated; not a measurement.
{"material": "amorphous SiO₂/largely crystalline HfO₂ with an oxide layer of 50% Be and 50% Ga", "family": "dipole layers between amorphous silica and largely crystalline hafnia", "design": {"dopant": "Be", "codopant": "Ga", "share": 50}, "added_cations_1e14_per_cm2": {"Be": 3.63, "Ga": 3.63}, "method": "Learned potentials made this structure. NEP89 quenched the two films, and PET-MAD relaxed them, and then, with every mass set to 25 u, melted the middle of the stack at 5000 K, held it at 3200 K for 4.5 ps, cooled it to 1400 K in 9 ps and then to 100 K, and relaxed it. r²SCAN at 500 eV (PAW, Γ point, dipole correction) then relaxed it for up to 12 steps, towards 0.12 eV/Å. Atoms tagged 0 stayed where the potentials put them, and those tagged 2 moved as one body. The undoped stacks' and crystalline oxides' values were calculated beforehand in the DFT code, with the same PAW files. A threshold shift is the vacuum step of a blank, which is the same stack with a layer of HfO₂, less this stack's.", "check_against_measurements": "This method missed its check: for six elements, differences between mean shifts were 0.32 V off, where 0.25 was allowed and predicting no change gives 0.44. That supports a large change's direction, and not its size. The other quantities are unchecked. No measured shift was compared for Be. No measured shift was compared for Ga.", "limits": "There is no silicon channel, gate metal or fixed charge, and the layer was put at the interface by hand. The potentials have no explicit long-range electrostatics. PET-MAD's energies favour large dipoles more than r²SCAN's do, so it probably exaggerates differences between layers. The slab's free faces can set its gap. The melt's height is fixed by an assumed volume for each oxide, which the added thickness mostly repeats.", "note": "This is one small glass. Its step scatters from glass to glass by 0.6 to 1.2 V, depending on the layer, so only the mean of many is a prediction. A state's shares are as the DFT code divides it among the atoms, and another division would give other shares.", "zero_of_the_shifts": "The blank only adds HfO₂ to HfO₂, which should shift nothing, yet its vacuum step lies 0.26 ± 0.05 V from that of the stack with no layer, for an unknown cause. So the zero of these shifts is unsure by about that much, and those from the blank were mostly more negative than the measured ones.", "threshold_shift_of_all_cells_V": {"mean": 0.03, "standard_error": 0.076, "cells": 126, "mean_from_the_stack_with_no_layer": 0.293}, "r2SCAN": {"vacuum_step_hafnia_less_silica_eV": 0.621, "slab_gap_eV": 3.426, "highest_filled_state_shares": {"O": 0.95, "Si": 0.0, "Hf": 0.05, "Ga": 0.0, "Be": 0.0}, "lowest_empty_state_shares": {"O": 0.65, "Si": 0.34, "Hf": 0.0, "Ga": 0.01, "Be": 0.0}, "threshold_shift_V": -2.476, "largest_force_left_eV_per_angstrom": 0.095, "dopants": {"Be": {"effective_coordination_number": 3.14, "oxygen_bond_angstrom": 1.571, "share_of_its_oxygens_on_Si": 0.21, "share_of_its_oxygens_on_Hf": 0.57}, "Ga": {"effective_coordination_number": 4.22, "oxygen_bond_angstrom": 1.896, "share_of_its_oxygens_on_Si": 0.07, "share_of_its_oxygens_on_Hf": 0.71}}, "Si_O_Si_bridges": 43, "oxygens_on_one_Si": 9, "O_O_bonds": 0}, "structure_from_the_learned_potentials": {"cell_angstrom": [10.5, 10.5, 28.0], "elements": "O O O O O O O O O O Si O O Si O Si O Si Si Si O O Si O Si Si O O O O O O O O O Si Si Si Si O O O O Si Si Si Si O O O O O O Si O Si Si Si O Si Si O O O Si O O O O O O O Hf O O Hf O O O Hf Hf O Hf O Hf Hf Hf Hf O Hf O O Hf O O O Hf Hf Hf O O O O O O O O O O O O Hf Hf O Hf Hf O O O Hf O O Hf O O O O O Hf O O O O O O Hf O O Hf O O O O Hf Ga O Be Be Ga Ga O Ga O O Be Be O O O O O O", "tags": "000000101001100110010111001110000001011111110011010100101011101010111111111211222211112211212122112222211112221211221211111121212122122122112222111111111111111111", "positions_angstrom": [[5.554, 1.892, 6.251], [6.562, 4.452, 5.743], [10.26, 9.547, 7.688], [0.335, 1.472, 8.807], [4.855, 10.169, 7.615], [3.696, 0.195, 5.275], [9.824, 4.159, 11.637], [0.95, 10.071, 5.361], [2.039, 9.461, 12.38], [6.982, 8.707, 7.716], [5.445, 3.518, 6.545], [7.262, 10.334, 11.989], [4.828, 1.102, 11.362], [2.313, 3.588, 6.179], [0.058, 5.784, 7.954], [3.345, 7.278, 9.391], [1.874, 4.946, 12.004], [0.138, 5.9, 6.339], [1.889, 1.726, 8.411], [4.955, 8.132, 18.031], [4.656, 7.613, 8.52], [1.94, 7.533, 8.581], [3.319, 8.425, 12.413], [8.012, 3.826, 9.705], [2.177, 0.62, 5.735], [10.296, 10.442, 9.017], [7.121, 4.438, 12.114], [2.232, 1.721, 12.215], [8.262, 2.116, 11.633], [8.821, 9.131, 5.658], [3.919, 3.954, 6.087], [5.776, 3.847, 8.135], [0.394, 7.495, 5.99], [2.238, 0.575, 7.343], [6.264, 9.827, 5.475], [5.634, 10.188, 11.45], [7.304, 8.705, 6.103], [3.372, 1.827, 11.109], [1.045, 6.288, 9.128], [4.446, 4.132, 15.559], [8.858, 0.114, 9.821], [6.277, 5.739, 10.055], [3.321, 7.837, 10.862], [3.25, 4.852, 11.183], [7.601, 5.665, 6.185], [6.919, 4.729, 8.939], [8.644, 0.599, 11.362], [6.653, 6.999, 12.528], [7.612, 5.646, 7.807], [2.822, 5.641, 9.665], [9.173, 5.46, 5.738], [9.066, 9.924, 14.223], [2.057, 3.175, 7.726], [10.387, 9.056, 6.146], [10.248, 0.525, 11.993], [5.102, 0.3, 6.131], [6.173, 5.724, 11.71], [5.566, 8.991, 8.481], [0.307, 6.286, 10.521], [0.586, 9.556, 11.669], [8.31, 3.684, 11.308], [7.103, 7.134, 5.648], [10.098, 8.472, 12.227], [1.957, 2.213, 5.312], [0.292, 5.428, 11.97], [1.336, 4.87, 5.829], [5.787, 9.506, 9.985], [4.536, 5.5, 11.907], [3.719, 3.388, 10.813], [0.75, 9.621, 10.054], [2.837, 1.368, 9.647], [4.702, 9.278, 12.393], [4.778, 2.948, 17.234], [9.486, 1.254, 16.818], [0.057, 3.728, 17.259], [1.369, 7.179, 21.193], [8.456, 9.656, 18.917], [10.278, 6.154, 13.264], [8.369, 5.813, 22.669], [10.119, 4.514, 22.298], [4.871, 1.93, 21.196], [4.871, 5.81, 22.665], [10.184, 5.457, 18.627], [8.448, 1.752, 19.062], [3.188, 5.786, 14.971], [9.937, 7.965, 14.212], [6.617, 9.762, 22.295], [6.622, 4.517, 22.296], [6.981, 9.788, 16.948], [6.867, 0.44, 18.634], [6.618, 8.29, 20.903], [2.85, 3.36, 17.637], [1.368, 1.928, 21.197], [1.421, 6.919, 19.02], [1.368, 8.619, 22.718], [8.367, 0.561, 22.672], [8.405, 8.222, 17.357], [10.2, 0.3, 18.485], [10.117, 9.764, 22.296], [3.12, 3.039, 20.912], [10.119, 3.04, 20.91], [8.366, 8.619, 22.715], [4.872, 3.37, 22.722], [2.762, 6.253, 16.853], [3.627, 8.687, 17.27], [5.189, 9.521, 18.901], [1.659, 4.606, 14.789], [4.866, 0.56, 22.668], [10.119, 8.29, 20.906], [3.119, 8.291, 20.906], [1.616, 9.795, 18.345], [8.368, 7.178, 21.191], [3.012, 5.273, 18.661], [10.124, 9.226, 17.076], [4.868, 7.178, 21.191], [3.12, 4.514, 22.298], [1.198, 1.727, 18.969], [1.37, 5.809, 22.666], [4.836, 1.625, 19.04], [6.643, 5.608, 18.558], [8.365, 4.455, 18.673], [5.367, 6.294, 14.974], [1.36, 8.027, 17.205], [1.316, 4.39, 19.236], [8.37, 3.371, 22.722], [8.321, 6.935, 19.007], [10.116, 5.761, 20.71], [7.26, 1.113, 14.573], [8.369, 1.927, 21.198], [4.947, 4.429, 18.681], [1.368, 3.368, 22.725], [3.112, 0.512, 20.711], [6.658, 1.924, 17.157], [3.119, 5.763, 20.712], [10.115, 0.512, 20.712], [3.475, 0.122, 18.41], [4.869, 8.618, 22.719], [6.616, 0.512, 20.712], [8.396, 3.033, 17.206], [6.7, 4.513, 16.764], [1.366, 0.559, 22.67], [6.621, 5.762, 20.708], [6.622, 3.041, 20.908], [3.118, 9.765, 22.296], [9.169, 1.205, 14.964], [10.115, 6.743, 17.127], [1.356, 3.123, 18.238], [5.751, 4.977, 15.63], [6.538, 7.536, 14.334], [0.275, 3.595, 15.314], [8.934, 3.3, 15.266], [6.015, 0.264, 15.709], [8.214, 7.508, 15.248], [4.637, 6.909, 19.076], [7.512, 10.189, 13.895], [0.906, 1.577, 12.92], [6.264, 9.349, 14.4], [4.362, 0.861, 16.591], [1.118, 8.008, 15.2], [6.29, 7.38, 17.417], [3.214, 7.297, 13.522], [0.329, 1.919, 14.277]]}, "structure_after_r2SCAN": {"cell_angstrom": [10.5, 10.5, 28.0], "elements": "O O O O O O O O O O Si O O Si O Si O Si Si Si O O Si O Si Si O O O O O O O O O Si Si Si Si O O O O Si Si Si Si O O O O O O Si O Si Si Si O Si Si O O O Si O O O O O O O Hf O O Hf O O O Hf Hf O Hf O Hf Hf Hf Hf O Hf O O Hf O O O Hf Hf Hf O O O O O O O O O O O O Hf Hf O Hf Hf O O O Hf O O Hf O O O O O Hf O O O O O O Hf O O Hf O O O O Hf Ga O Be Be Ga Ga O Ga O O Be Be O O O O O O", "tags": "000000101001100110010111001110000001011111110011010100101011101010111111111211222211112211212122112222211112221211221211111121212122122122112222111111111111111111", "positions_angstrom": [[5.554, 1.892, 6.251], [6.562, 4.452, 5.743], [10.26, 9.547, 7.688], [0.335, 1.472, 8.807], [4.855, 10.169, 7.615], [3.696, 0.195, 5.275], [9.812, 4.188, 11.61], [0.95, 10.071, 5.361], [2.011, 9.496, 12.358], [6.982, 8.707, 7.716], [5.445, 3.518, 6.545], [7.261, 10.345, 11.932], [4.88, 1.148, 11.299], [2.313, 3.588, 6.179], [0.058, 5.784, 7.954], [3.324, 7.306, 9.359], [1.859, 4.928, 11.918], [0.138, 5.9, 6.339], [1.889, 1.726, 8.411], [4.923, 8.2, 17.839], [4.656, 7.613, 8.52], [1.93, 7.544, 8.528], [3.29, 8.467, 12.361], [8.011, 3.823, 9.696], [2.177, 0.62, 5.735], [10.296, 10.442, 9.017], [7.106, 4.456, 12.087], [2.293, 1.748, 12.178], [8.278, 2.12, 11.614], [8.821, 9.131, 5.658], [3.919, 3.954, 6.087], [5.776, 3.847, 8.135], [0.394, 7.495, 5.99], [2.238, 0.575, 7.343], [6.264, 9.827, 5.475], [5.642, 10.215, 11.419], [7.304, 8.705, 6.103], [3.415, 1.854, 11.066], [1.046, 6.312, 9.113], [4.474, 4.128, 15.335], [8.86, 0.109, 9.807], [6.259, 5.741, 10.024], [3.27, 7.901, 10.804], [3.25, 4.858, 11.132], [7.601, 5.665, 6.185], [6.919, 4.729, 8.939], [8.665, 0.601, 11.353], [6.64, 7.052, 12.429], [7.612, 5.646, 7.807], [2.817, 5.669, 9.629], [9.173, 5.46, 5.738], [9.036, 10.0, 14.065], [2.057, 3.175, 7.726], [10.387, 9.056, 6.146], [10.294, 0.564, 11.912], [5.102, 0.3, 6.131], [6.164, 5.744, 11.675], [5.566, 8.991, 8.481], [0.303, 6.319, 10.496], [0.583, 9.576, 11.617], [8.304, 3.692, 11.305], [7.103, 7.134, 5.648], [10.05, 8.511, 12.118], [1.957, 2.213, 5.312], [0.29, 5.451, 11.936], [1.336, 4.87, 5.829], [5.801, 9.515, 9.966], [4.525, 5.51, 11.866], [3.734, 3.411, 10.725], [0.789, 9.625, 10.007], [2.858, 1.362, 9.621], [4.658, 9.331, 12.326], [4.739, 2.995, 17.058], [9.448, 1.321, 16.644], [0.037, 3.799, 17.078], [1.354, 7.242, 20.996], [8.433, 9.733, 18.749], [10.286, 6.21, 13.209], [8.354, 5.876, 22.472], [10.104, 4.577, 22.101], [4.857, 1.993, 20.999], [4.857, 5.873, 22.468], [10.176, 5.523, 18.436], [8.419, 1.829, 18.861], [3.202, 5.761, 14.829], [9.916, 8.031, 14.124], [6.602, 9.826, 22.098], [6.607, 4.58, 22.099], [6.964, 9.87, 16.776], [6.839, 0.518, 18.456], [6.603, 8.353, 20.706], [2.827, 3.421, 17.438], [1.353, 1.991, 21.0], [1.41, 6.972, 18.819], [1.353, 8.682, 22.521], [8.352, 0.624, 22.475], [8.388, 8.312, 17.212], [10.183, 0.371, 18.305], [10.102, 9.827, 22.099], [3.105, 3.102, 20.714], [10.104, 3.103, 20.713], [8.351, 8.682, 22.518], [4.858, 3.433, 22.525], [2.754, 6.294, 16.667], [3.588, 8.75, 17.087], [5.16, 9.581, 18.717], [1.654, 4.613, 14.622], [4.851, 0.624, 22.471], [10.104, 8.353, 20.709], [3.104, 8.354, 20.709], [1.586, 9.843, 18.198], [8.354, 7.241, 20.994], [2.998, 5.329, 18.488], [10.107, 9.302, 16.901], [4.853, 7.241, 20.994], [3.105, 4.577, 22.101], [1.197, 1.791, 18.761], [1.355, 5.872, 22.469], [4.813, 1.682, 18.849], [6.632, 5.68, 18.365], [8.353, 4.527, 18.491], [5.361, 6.322, 14.817], [1.351, 8.103, 17.034], [1.303, 4.448, 19.053], [8.355, 3.434, 22.525], [8.311, 6.999, 18.813], [10.102, 5.824, 20.513], [7.217, 1.164, 14.409], [8.354, 1.99, 21.001], [4.94, 4.494, 18.471], [1.354, 3.431, 22.528], [3.097, 0.575, 20.514], [6.624, 1.995, 16.967], [3.104, 5.826, 20.514], [10.1, 0.575, 20.516], [3.433, 0.18, 18.253], [4.854, 8.681, 22.522], [6.601, 0.575, 20.514], [8.356, 3.115, 17.028], [6.723, 4.599, 16.567], [1.351, 0.622, 22.473], [6.606, 5.825, 20.511], [6.607, 3.104, 20.712], [3.103, 9.828, 22.099], [9.132, 1.288, 14.802], [10.108, 6.818, 16.928], [1.339, 3.196, 18.05], [5.762, 4.997, 15.435], [6.52, 7.593, 14.243], [0.267, 3.618, 15.163], [8.915, 3.346, 15.068], [5.971, 0.346, 15.562], [8.192, 7.571, 15.118], [4.61, 6.973, 18.877], [7.48, 10.233, 13.792], [0.957, 1.584, 12.853], [6.231, 9.398, 14.281], [4.322, 0.919, 16.419], [1.12, 8.146, 15.027], [6.265, 7.46, 17.228], [3.185, 7.302, 13.416], [0.343, 1.942, 14.172]]}, "run_times": ["melt and quench of 2 cells with the learned potential PET-MAD, 64 runs (162 atoms): 2,162 to 5,181 s each on 4 vCPUs (AMD EPYC, Intel Xeon).", "r²SCAN relaxation, 127 runs (162 atoms): 99 to 544 s each on 16 vCPUs (AMD EPYC, Intel Xeon).", "HSE06 single point, 4 runs (162 atoms): 390 to 727 s each on 16 vCPUs (AMD EPYC, Intel Xeon)."]}